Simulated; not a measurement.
{"formula": "NbSb3O8", "space_group": "Pc", "property": "phonon spectrum", "method": {"name": "harmonic phonons by finite displacements in r²SCAN", "program": "The DFT code for the forces and phonopy 4.13 for the interpolation, with our own scripts for the force constants and sums", "known_error": "In our tests of r²SCAN on insulators without moments, the highest optical frequency at Γ, without any longitudinal shift, was typically 1.3% from the measured one (91 crystals) and the entropy at 298 K 1.2% (62), with nine in ten within about 6 and 4%, but one soft polar mode was 30% too low."}, "notes": ["The force constants are from frozen waves at 8 distinct wavevectors, on a superlattice that is at least 9 Å across.", "The LO–TO splitting is from Born charges and ε∞ found by perturbation theory with r²SCAN.", "The optical frequencies at Γ are without the shift of the longitudinal modes.", "On a superlattice under 10 Å across the displacements may be off by 5% or more, since it has few of the long waves on which they rest.", "The sums over the modes are given whether or not the crystal survives to each temperature, and leave out anharmonicity and thermal expansion.", "An instability between the calculated wavevectors could be missed, as could a weak one to a uniform strain.", "The Debye temperature is that of a Debye spectrum with the same mean frequency, and can lie far from the usual one, which rests on the sound waves.", "The dispersion's lines are in the reciprocal axes of the conventional cell, and run from Γ up to the wave that doubles the primitive cell. A point with * is interpolated, which is least sure for the lowest branches, and can make a real mode imaginary. At ζ = 0 the longitudinal modes have their shift for that direction. On a superlattice under 10 Å across, a low mode with * can be off by half or more, as one was in our test of HfVGe.", "Wavevectors q are in the reciprocal axes of the conventional cell.", "The values leave out spin–orbit coupling.", "The remaining notes are on the crystal's structure and ground state.", "The gap in r²SCAN is typically 20 to 30% too narrow, by our tests."], "caution": "The crystal's structure or ground state is in some doubt; see the notes after the results.", "values": {"has_imaginary_modes": false, "highest_frequency_cm-1": 870, "optical_frequencies_at_gamma_cm-1": [50, 52, 66, 87, 94, 101, 104, 110, 118, 126, 132, 143, 154, 167, 180, 194, 197, 203, 206, 212, 222, 231, 235, 237, 244, 246, 260, 262, 269, 275, 276, 289, 295, 295, 321, 327, 332, 345, 350, 373, 380, 388, 399, 404, 416, 427, 438, 441, 453, 461, 473, 490, 500, 546, 589, 592, 606, 609, 630, 638, 656, 657, 671, 674, 684, 732, 759, 860, 861], "highest_longitudinal_frequency_at_gamma_cm-1": 868, "frequencies_at_zone_boundary_cm-1": {"q = (0, 0, 1/2)": [34, 34, 41, 41, 76, 76, 78, 78, 99, 99, 121, 121, 124, 124, 161, 161, 187, 187, 201, 201, 210, 210, 219, 219, 232, 232, 240, 240, 254, 254, 269, 269, 275, 275, 300, 300, 309, 309, 330, 330, 349, 349, 382, 382, 395, 395, 423, 423, 440, 440, 455, 455, 481, 481, 499, 499, 589, 589, 605, 605, 632, 632, 655, 655, 673, 673, 687, 687, 757, 757, 861, 861], "q = (1/2, 0, 0)": [48, 56, 75, 76, 80, 95, 111, 118, 128, 134, 139, 142, 145, 148, 152, 153, 156, 160, 192, 194, 219, 226, 227, 236, 243, 247, 252, 257, 259, 260, 266, 273, 274, 278, 294, 300, 304, 319, 334, 334, 344, 353, 355, 377, 393, 400, 408, 410, 427, 429, 436, 440, 461, 464, 472, 488, 511, 533, 535, 567, 618, 626, 643, 669, 686, 690, 692, 701, 793, 801, 867, 868], "q = (0, 1/2, 0)": [48, 70, 82, 83, 90, 92, 110, 113, 128, 135, 139, 142, 157, 160, 176, 178, 182, 184, 189, 196, 203, 206, 221, 225, 236, 240, 252, 253, 258, 264, 277, 282, 291, 292, 303, 308, 311, 319, 336, 347, 355, 361, 366, 369, 380, 385, 387, 404, 419, 424, 427, 440, 472, 483, 488, 525, 532, 545, 576, 586, 604, 609, 662, 667, 688, 688, 693, 695, 809, 818, 858, 862], "q = (1/2, 1/2, 0)": [50, 66, 67, 74, 75, 87, 97, 107, 116, 120, 123, 133, 142, 148, 165, 176, 178, 185, 185, 193, 205, 211, 214, 219, 238, 239, 243, 249, 256, 268, 280, 286, 301, 308, 309, 311, 323, 326, 332, 338, 345, 351, 365, 373, 387, 389, 393, 402, 428, 438, 442, 449, 464, 478, 483, 504, 546, 556, 562, 583, 634, 634, 649, 660, 672, 683, 692, 693, 805, 809, 839, 840], "q = (1/2, 1/2, 1/2)": [55, 55, 71, 71, 85, 85, 97, 97, 112, 112, 123, 123, 159, 159, 170, 170, 181, 181, 192, 192, 203, 203, 221, 221, 237, 237, 240, 240, 263, 263, 284, 284, 304, 304, 310, 310, 325, 325, 336, 336, 358, 358, 362, 362, 385, 385, 402, 402, 437, 437, 443, 443, 480, 480, 481, 481, 553, 553, 571, 571, 635, 635, 652, 652, 678, 678, 694, 694, 807, 807, 840, 840], "q = (1/2, 0, 1/2)": [66, 66, 73, 73, 84, 84, 99, 99, 129, 129, 137, 137, 149, 149, 158, 158, 174, 174, 183, 183, 223, 223, 230, 230, 245, 245, 250, 250, 261, 261, 272, 272, 278, 278, 297, 297, 311, 311, 337, 337, 351, 351, 364, 364, 396, 396, 416, 416, 417, 417, 441, 441, 463, 463, 481, 481, 529, 529, 543, 543, 622, 622, 654, 654, 691, 691, 697, 697, 797, 797, 868, 868], "q = (0, 1/2, 1/2)": [72, 72, 80, 80, 90, 90, 97, 97, 136, 136, 145, 145, 164, 164, 168, 168, 185, 185, 192, 192, 208, 208, 214, 214, 240, 240, 247, 247, 271, 271, 274, 274, 298, 298, 303, 303, 321, 321, 330, 330, 359, 359, 375, 375, 385, 385, 390, 390, 423, 423, 436, 436, 481, 481, 507, 507, 530, 530, 582, 582, 609, 609, 666, 666, 688, 688, 694, 694, 814, 814, 859, 859]}, "dispersion_cm-1": {"(ζ, 0, 0)": {"ζ = 0": [0, 0, 0, 50, 60, 70, 88, 93, 101, 104, 114, 118, 126, 132, 143, 157, 167, 180, 194, 197, 206, 208, 212, 223, 231, 237, 241, 246, 259, 260, 266, 275, 276, 276, 290, 295, 307, 321, 332, 333, 345, 373, 373, 380, 398, 404, 411, 427, 428, 441, 444, 453, 461, 483, 490, 500, 564, 589, 606, 609, 613, 630, 656, 657, 664, 674, 684, 729, 759, 782, 860, 865], "ζ = 1/4*": [39, 54, 67, 70, 71, 82, 86, 108, 112, 114, 126, 128, 137, 139, 143, 159, 174, 176, 187, 193, 212, 213, 224, 229, 230, 240, 241, 251, 257, 260, 273, 275, 279, 281, 294, 295, 307, 317, 331, 334, 349, 364, 371, 372, 390, 399, 414, 422, 424, 436, 442, 454, 461, 469, 487, 488, 540, 556, 565, 575, 618, 622, 651, 658, 679, 683, 710, 721, 770, 790, 864, 866], "ζ = 1/2": [48, 56, 75, 76, 80, 95, 111, 118, 128, 134, 139, 142, 145, 148, 152, 153, 156, 160, 192, 194, 219, 226, 227, 236, 243, 247, 252, 257, 259, 260, 266, 273, 274, 278, 294, 300, 304, 319, 334, 334, 344, 353, 355, 377, 393, 400, 408, 410, 427, 429, 436, 440, 461, 464, 472, 488, 511, 533, 535, 567, 618, 626, 643, 669, 686, 690, 692, 701, 793, 801, 867, 868]}, "(0, ζ, 0)": {"ζ = 0": [0, 0, 0, 50, 52, 66, 87, 94, 102, 104, 110, 118, 125, 132, 143, 154, 169, 180, 196, 197, 203, 209, 219, 222, 232, 235, 237, 244, 258, 262, 267, 269, 275, 277, 289, 295, 310, 327, 328, 344, 350, 373, 380, 388, 390, 399, 416, 427, 433, 438, 441, 461, 467, 473, 500, 522, 546, 589, 592, 609, 609, 634, 638, 657, 671, 674, 682, 732, 759, 791, 861, 862], "ζ = 1/4*": [38, 54, 60, 73, 77, 82, 98, 114, 118, 123, 127, 132, 140, 144, 151, 161, 169, 181, 187, 194, 205, 214, 219, 222, 231, 234, 243, 247, 263, 268, 276, 280, 284, 294, 297, 299, 310, 319, 334, 337, 345, 362, 375, 382, 388, 390, 400, 420, 426, 431, 435, 446, 474, 479, 495, 523, 542, 565, 582, 595, 610, 612, 644, 651, 681, 686, 709, 720, 774, 806, 861, 863], "ζ = 1/2": [48, 70, 82, 83, 90, 92, 110, 113, 128, 135, 139, 142, 157, 160, 176, 178, 182, 184, 189, 196, 203, 206, 221, 225, 236, 240, 252, 253, 258, 264, 277, 282, 291, 292, 303, 308, 311, 319, 336, 347, 355, 361, 366, 369, 380, 385, 387, 404, 419, 424, 427, 440, 472, 483, 488, 525, 532, 545, 576, 586, 604, 609, 662, 667, 688, 688, 693, 695, 809, 818, 858, 862]}, "(0, 0, ζ)": {"ζ = 0": [0, 0, 0, 50, 64, 67, 88, 93, 101, 104, 118, 125, 130, 132, 143, 167, 179, 194, 196, 203, 206, 212, 215, 231, 231, 235, 239, 246, 246, 260, 264, 270, 275, 276, 293, 295, 306, 321, 332, 337, 345, 350, 373, 380, 395, 404, 415, 427, 438, 441, 453, 460, 471, 490, 498, 500, 589, 589, 604, 606, 630, 634, 655, 656, 670, 674, 684, 690, 754, 759, 860, 862], "ζ = 1/4*": [18, 21, 39, 46, 58, 69, 87, 92, 95, 112, 117, 121, 124, 128, 147, 174, 177, 193, 197, 202, 207, 212, 213, 229, 231, 235, 238, 244, 247, 259, 266, 271, 273, 277, 297, 297, 305, 318, 330, 334, 346, 350, 376, 384, 392, 401, 418, 426, 439, 441, 453, 458, 474, 487, 499, 500, 589, 589, 604, 606, 631, 633, 655, 655, 671, 674, 685, 689, 755, 759, 860, 861], "ζ = 1/2": [34, 34, 41, 41, 76, 76, 78, 78, 99, 99, 121, 121, 124, 124, 161, 161, 187, 187, 201, 201, 210, 210, 219, 219, 232, 232, 240, 240, 254, 254, 269, 269, 275, 275, 300, 300, 309, 309, 330, 330, 349, 349, 382, 382, 395, 395, 423, 423, 440, 440, 455, 455, 481, 481, 499, 499, 589, 589, 605, 605, 632, 632, 655, 655, 673, 673, 687, 687, 757, 757, 861, 861]}}, "density_of_states": {"bin_width_cm-1": 50, "percent_of_modes": [1, 9, 8, 9, 10, 10, 8, 8, 7, 5, 3, 4, 4, 6, 2, 1, 2, 2]}, "mean_frequency_cm-1": 354, "mean_frequency_by_element_cm-1": {"Nb": 253, "Sb": 180, "O": 431}, "debye_temperature_of_the_mean_frequency_K": 678, "widest_gap_cm-1": 22, "branch_groups": [{"branches": 68, "range_cm-1": [0, 732], "kinetic_energy_percent": {"O": 65, "Sb": 26}}, {"branches": 2, "range_cm-1": [754, 818], "kinetic_energy_percent": {"O": 94}}, {"branches": 2, "range_cm-1": [839, 870], "kinetic_energy_percent": {"O": 97}}], "zero_point_energy_meV_per_atom": 65.7, "vibrational_free_energy_meV_per_atom": {"50 K": 66, "100 K": 64, "200 K": 54, "298 K": 37, "600 K": -52, "1000 K": -226}, "vibrational_entropy_J_per_K_mol_atoms": {"50 K": 1.6, "100 K": 5.3, "200 K": 13.4, "298 K": 20.3, "600 K": 35.3, "1000 K": 47.5}, "isochoric_heat_capacity_J_per_K_mol_atoms": {"50 K": 3.2, "100 K": 8.2, "200 K": 15.4, "298 K": 19.2, "600 K": 23.1, "1000 K": 24.2}, "isochoric_specific_heat_at_298_K_J_per_g_K": 0.392, "mean_on_site_force_constant_N_per_m": {"Nb": 455, "Sb": 345, "O": 213}, "rms_displacement_along_one_axis_at_298_K_Å": {"Nb": 0.064, "Sb": 0.077, "O": 0.087}, "rms_displacement_along_one_axis_at_0_K_Å": {"Nb": 0.032, "Sb": 0.034, "O": 0.057}, "rms_displacement_by_axis_at_298_K_Å": {"Nb": {"a": 0.063, "b": 0.058, "c": 0.068}, "Sb": {"a": 0.071, "b": 0.076, "c": 0.078}, "O": {"a": 0.093, "b": 0.081, "c": 0.087}}}, "structure": {"cell": {"a": 4.893, "b": 5.511, "c": 12.837, "beta": 112.31}, "sites": [["Nb", "2a", 0, 0.1232, 0], ["Sb", "2a", 0.2885, 0.2167, 0.7496], ["Sb", "2a", 0.5149, 0.3792, 0.5067], ["Sb", "2a", 0.7061, 0.2745, 0.2558], ["O", "2a", 0.1741, 0.3951, 0.9601], ["O", "2a", 0.2442, 0.1072, 0.4571], ["O", "2a", 0.3276, 0.0998, 0.1641], ["O", "2a", 0.4995, 0.3991, 0.6649], ["O", "2a", 0.5128, 0.4291, 0.3523], ["O", "2a", 0.6865, 0.0697, 0.8525], ["O", "2a", 0.7651, 0.3306, 0.0603], ["O", "2a", 0.8597, 0.1683, 0.5649]], "relaxed_in": "r²SCAN", "starting_structure": "a calculated one from the Materials Project"}, "ground_state": {"method": "r²SCAN", "program": "dft", "energy_above_hull_meV_per_atom": 3, "magnetic_order": "none"}, "notes_on_the_results": {"notes": ["The zone's boundary is listed only where a wave doubles the cell. The softest mode there has 65% of its kinetic energy on Sb, 19% on O and 16% on Nb.", "The remaining notes are on the crystal's structure and ground state.", "Learned potentials relaxed some other structures of this formula and put them higher, and DFT didn't calculate them, so one may still be lower."]}, "run_times": {"this_property": ["r²SCAN single point (24 atoms, 64 k-points): 46 s on 4 vCPUs (Intel Xeon).", "r²SCAN single point, 324 runs: from 8 s (24 atoms, 64 k-points) to 82 s (48 atoms, 32 k-points) on 16 vCPUs, summing to 2.6 h.", "r²SCAN DFPT permittivity and Born charges with their ground state (24 atoms, 48 k-points, further k-points of its own for the field's response): 19 s on 16 vCPUs (AMD EPYC).", "phonopy, phonon spectrum and thermal properties from given force constants (24 atoms): 15 s on 4 vCPUs (Intel Xeon).", "phonopy, phonon density of states from given force constants (24 atoms): 5 s on 4 vCPUs (Intel Xeon).", "phonopy, phonon dispersion from given force constants (24 atoms): 2 s on 4 vCPUs (Intel Xeon).", "Together these used 42 vCPU-hours."]}}